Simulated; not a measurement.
{"formula": "KNaZnH4", "space_group": "P2_1/m", "property": "band gap", "method": {"name": "HSE06, without phonons or spin–orbit coupling, but for the values that name the coupling", "program": "dft", "known_error": "In our tests on crystals other than halides to which it gave 4 to 6 eV, HSE06 missed 14 measured band gaps by 0.4 eV on average, nearly always too narrow, and 28 edges of absorption by as much, either way."}, "notes": ["HSE06's band edges were sought on its k-mesh, at points where the ground state's bands lie at or near their edges, and where its own levels pointed to a narrower gap. So a place that symmetry doesn't fix is usually taken from those bands, and is only rough.", "Coordinates of k are in the reciprocal axes of the conventional cell."], "structure": {"cell": {"a": 5.043, "b": 5.531, "c": 7.42, "beta": 104.04}, "sites": [["K", "2e", 0.2228, 0.25, 0.1114], ["Na", "2e", 0.8029, 0.25, 0.5032], ["Zn", "2e", 0.3687, 0.25, 0.7067], ["H", "2e", 0.3132, 0.25, 0.4789], ["H", "2e", 0.6934, 0.25, 0.8027], ["H", "4f", 0.2189, 0.009, 0.7624]], "relaxed_in": "r²SCAN", "starting_structure": "a calculated one from the Alexandria database"}, "values": {"band_gap_eV": 5.23, "gap_type": "indirect", "valence_top_at": "near k = (0, 0.3, 0.5)", "conduction_bottom_at": "near k = (0.38, 0.35, −0.07)", "least_direct_gap_eV": 5.47, "least_direct_gap_at": "near k = (0.31, 0.29, −0.01)", "band_gap_with_spin_orbit_eV": 5.23}, "ground_state": {"method": "r²SCAN", "program": "dft", "energy_above_hull_meV_per_atom": 1, "band_gap_eV": 4.67, "magnetic_order": "none"}, "notes_on_the_results": {"notes": ["Spin–orbit coupling doesn't change the gap in r²SCAN on this structure, and so is taken not to change HSE06's."]}, "run_times": {"this_property": ["HSE06 single point with band energies (14 atoms, 24 k-points, bands at 9 k-points): 9 s on 16 vCPUs (AMD EPYC).", "r²SCAN+SOC single point with band energies (14 atoms, 54 k-points, with a search for the band edges over many further k-points): 5 s on 16 vCPUs (AMD EPYC).", "Together these used 3.7 vCPU-minutes.", "Of these, the runs added for a study of the band edges with spin–orbit coupling (methods run: r²SCAN+SOC) used 80 vCPU-seconds.", "A calculation may also rest on runs that weren't added for it."]}}